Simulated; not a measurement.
{"formula": "SrHfO3", "space_group": "Pnma", "property": "vacancy", "of": {"defect": "Sr vacancy", "charge": 0}, "method": {"name": "r²SCAN supercell, relaxed in a fixed cell", "program": "dft", "known_error": "In 25 pure metals the vacancy's energy was 0.3 eV from the measured one on average and up to 1.1 eV off, and five vacancies other than O's in compounds with a gap were 0.2 to 1.1 eV too low; no alloy or metallic compound was checked, and of magnetic compounds only two oxides, whose O vacancies were 0.3 and 0.9 eV too high."}, "notes": ["It is in a supercell of 80 atoms that repeats every 11.5 Å.", "In the compound the chemical potential of Sr is at most its element's, and wherever it is lower, the vacancy costs less by as much.", "Only the neutral defect was calculated, though in a crystal with a gap a charged one may cost less.", "The values leave out spin–orbit coupling.", "The remaining notes are on the crystal's structure and ground state.", "The gap in r²SCAN is typically 20 to 30% too narrow, by our tests.", "With spin–orbit coupling a gap in r²SCAN is usually too narrow, so it needn't be nearer the real one than the gap without."], "caution": "Some of these results are doubtful; see the notes after them.", "values": {"formation_energy_with_its_atom_put_in_its_element_eV": 9.84, "the_same_with_no_atom_moved_eV": 10.74, "element_as": "fcc Sr (space group Fm-3m, ferromagnetic in r²SCAN, unlike the real metal; the moments lower that metal by about 8 meV per Sr atom)", "change_of_net_moment_muB": 2.0}, "structure": {"cell": {"a": 5.798, "b": 8.164, "c": 5.768}, "sites": [["Sr", "4c", 0.0264, 0.25, 0.4943], ["Hf", "4a", 0, 0, 0], ["O", "4c", 0.4849, 0.25, 0.5694], ["O", "8d", 0.2176, 0.5365, 0.7175]], "relaxed_in": "r²SCAN", "starting_structure": "a calculated one from the Materials Project"}, "ground_state": {"method": "r²SCAN", "program": "dft", "energy_above_hull_meV_per_atom": 0, "magnetic_order": "none"}, "notes_on_the_results": {"notes": ["Relaxing moves the nearest atoms: 8 O by 0.12 to 0.22 Å outwards.", "The crystal's gap in r²SCAN is 4.78 eV, and the vacancy leaves 2.0 empty states about 0.1 eV above the valence band.", "Many real oxides, nitrides and halides trap a hole on one or two anions beside a cation's vacancy, and a functional without exact exchange tends to spread it. So such a vacancy's empty levels may lie much deeper in the gap, and nothing here shows that it is a shallow acceptor.", "A learned potential (PET-OMat) gave DFT its first guess, and found no other low minimum by pushing the atoms around this vacancy. Four further starting structures for DFT had a new bond between two of the vacancy's anions. Those gave no clearly lower form. Also relaxed: the same site from a starting structure with bonded anions, 0.40 eV higher (its largest move is O's 1.46 Å and its shortest new contact is O–O at 1.51 Å); the same site from a starting structure with bonded anions, 0.50 eV higher (its largest move is O's 1.23 Å and its shortest new contact is O–O at 1.51 Å); the same site from a starting structure with bonded anions, 0.74 eV higher (its largest move is O's 1.35 Å and its shortest new contact is O–O at 1.51 Å)."]}, "run_times": {"this_property": ["The learned potential PET-OMat, relaxations of a supercell with a vacancy (79 atoms, 1 defect position): 58 s on 16 vCPUs (AMD EPYC).", "r²SCAN relaxation in a fixed cell, 7 runs (8 k-points): from 37 s (79 atoms, 4 steps) to 2.5 min (79 atoms, spin-polarised, 7 steps) on 16 vCPUs (AMD EPYC), summing to 11 min.", "r²SCAN single point, 14 runs (79 atoms, spin-polarised): from 49 s (8 k-points) to 2.4 min (16 k-points) on 16 vCPUs (AMD EPYC), summing to 18 min.", "r²SCAN single point, 2 runs (20 atoms): 14 s (32 k-points) and 18 s (64 k-points) on 4 vCPUs (Intel Xeon 6975P-C).", "Together these used 8.0 vCPU-hours.", "Its runs, timed or not, include those on the perfect crystal, but not any shared ones behind its element's energy."]}}